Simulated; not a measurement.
{"formula": "C10H11NO4", "space_group": "P-1", "property": "spin–orbit splittings at the band edges", "method": {"name": "r²SCAN with spin–orbit coupling", "program": "dft", "known_error": "In our tests on 11 semiconductors with no atom heavier than tellurium, r²SCAN's split-off energies were typically 5% under the measured ones (in Carrier and Wei, arXiv:cond-mat/0403409), while its gaps are usually too narrow, and its spin splittings have had only one test against measurement (Sakano et al., arXiv:1205.3005)."}, "notes": ["The bands, and so the gap, were made self-consistent with spin–orbit coupling, with no atom moved.", "The crystal has an inversion, which with time reversal keeps every level twofold, so no band's spins are split.", "Coordinates of k are in the reciprocal axes of the conventional cell.", "The remaining notes are on the crystal's structure and ground state.", "In a crystal of molecules, the gap in r²SCAN+rVV10 was typically 35 to 45% narrower than by G₀W₀ in our tests."], "values": {"r²SCAN_gap_without_the_coupling_eV": 2.96, "r²SCAN_gap_with_the_coupling_eV": 2.96, "valence_top_at": "near k = (0.25, −0.5, 0.42)", "conduction_bottom_at": "near k = (0, 0.37, −0.33)", "valence_spin_splitting_meV": 0, "valence_spin_splitting_coefficient_α_eV_Å": 0, "conduction_spin_splitting_meV": 0, "conduction_spin_splitting_coefficient_α_eV_Å": 0}, "structure": {"cell": {"a": 6.472, "b": 7.012, "c": 10.397, "alpha": 95.39, "beta": 92.74, "gamma": 97.31}, "sites": [["C", "2i", 0.0515, 0.2744, 0.0367], ["C", "2i", 0.228, 0.2088, 0.7571], ["C", "2i", 0.2254, 0.861, 0.667], ["C", "2i", 0.2357, 0.0564, 0.6479], ["C", "2i", 0.23, 0.7241, 0.5625], ["C", "2i", 0.2504, 0.1146, 0.5235], ["C", "2i", 0.2487, 0.7865, 0.4403], ["C", "2i", 0.2586, 0.98, 0.4185], ["C", "2i", 0.268, 0.2836, 0.9872], ["C", "2i", 0.4277, 0.2256, 0.0814], ["H", "2i", 0.0034, 0.1325, 0.0688], ["H", "2i", 0.0613, 0.6986, 0.0386], ["H", "2i", 0.0514, 0.3835, 0.1187], ["H", "2i", 0.2127, 0.8152, 0.763], ["H", "2i", 0.2208, 0.5727, 0.577], ["H", "2i", 0.2558, 0.266, 0.5094], ["H", "2i", 0.2735, 0.0231, 0.3219], ["H", "2i", 0.318, 0.4261, 0.9568], ["H", "2i", 0.3804, 0.0792, 0.1067], ["H", "2i", 0.4423, 0.3256, 0.1693], ["H", "2i", 0.4204, 0.771, 0.9601], ["O", "2i", 0.1955, 0.3723, 0.7409], ["O", "2i", 0.2612, 0.1446, 0.8714], ["O", "2i", 0.2451, 0.4725, 0.3493], ["O", "2i", 0.3032, 0.7028, 0.2256], ["N", "2i", 0.2657, 0.6438, 0.3306]], "relaxed_in": "r²SCAN+rVV10", "starting_structure": "a measured one from the Crystallography Open Database"}, "ground_state": {"method": "r²SCAN+rVV10", "program": "dft", "energy_above_hull_meV_per_atom": 304, "magnetic_order": "none"}, "notes_on_the_results": {"notes": ["Without the coupling, neither edge is a threefold level that lies clear of the other bands, so no split-off energy is given.", "The remaining notes are on the crystal's structure and ground state.", "Its volume ends 7% smaller than in the measured structure from which it began. The calculation leaves out thermal and zero-point expansion."]}, "run_times": {"this_property": ["r²SCAN single point, 2 runs (52 atoms): 4 s (24 k-points) and 55 s (90 k-points) on 16 vCPUs.", "r²SCAN single point with band energies, 2 runs (52 atoms, 24 k-points): 9 s (bands at 88 k-points) and 15 s (bands at 68 k-points) on 16 vCPUs.", "r²SCAN+SOC single point with band energies (52 atoms, 24 k-points, with a search for the band edges over many further k-points): 69 s on 16 vCPUs (Intel Xeon).", "Together these used 41 vCPU-minutes."]}}